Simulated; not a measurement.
{"formula": "As5Te7I", "space_group": "Cm", "property": "refractive index and optical absorption", "method": {"name": "r²SCAN+rVV10 by independent particles, moved to HSE06's gap, without excitons, local fields, phonons or spin–orbit coupling", "program": "dft", "known_error": "In our tests on 54 crystals with direct gaps over 1.2 eV, it missed the refractive index measured below the gap by 3% on average, while Abbe numbers were about a quarter too high, and absorption near the edge was often only half the measured."}, "notes": ["Local fields would lower the index and the absorption most for light polarised perpendicular to its chains. If p, d or f levels of Te and I form a band edge, spin–orbit coupling mixes them, which can shrink the spread between polarisations.", "Coordinates of k are in the reciprocal axes of the conventional cell."], "caution": "Some of these results are doubtful; see the notes after them.", "structure": {"cell": {"a": 14.602, "b": 3.984, "c": 14.404, "beta": 109.48}, "sites": [["As", "2a", 0, 0, 0], ["As", "2a", 0.0383, 0, 0.6251], ["As", "2a", 0.302, 0, 0.7435], ["As", "2a", 0.3541, 0, 0.4149], ["As", "2a", 0.6852, 0, 0.2019], ["Te", "2a", 0.1586, 0, 0.3325], ["Te", "2a", 0.1926, 0, 0.0582], ["Te", "2a", 0.4688, 0, 0.1126], ["Te", "2a", 0.5749, 0, 0.5161], ["Te", "2a", 0.7642, 0, 0.8511], ["Te", "2a", 0.8462, 0, 0.5616], ["Te", "2a", 0.8826, 0, 0.2886], ["I", "2a", 0.4969, 0, 0.8095]], "relaxed_in": "r²SCAN+rVV10", "starting_structure": "a calculated one from the Materials Project"}, "values": {"refractive_index_at_long_wavelengths": 4.6, "electronic_permittivity": 21.2, "refractive_index_at_589_nm": 5.23, "refractive_index_at_589_nm_by_polarisation": {"along b": 5.3, "nearly perpendicular to the ab plane": 5.27, "at 6° from a": 5.2}, "birefringence_at_long_wavelengths": 0.532, "birefringence_at_589_nm": 0.106, "abbe_number": null, "onset_of_direct_absorption_at_1_per_μm_eV": 0.85, "onset_above_band_gap_eV": 0.25, "onset_of_direct_absorption_at_10_per_μm_eV": 1.11, "direct_absorption_at_589_nm_per_μm": 54, "efficiency_of_an_ideal_solar_cell_0.5_μm_thick_by_direct_absorption_percent": 16.0}, "ground_state": {"method": "r²SCAN+rVV10", "program": "dft", "energy_above_hull_meV_per_atom": 29, "magnetic_order": "none"}, "notes_on_the_results": {"notes": ["Every transition is moved up by 0.27 eV, which makes the least direct gap 0.79 eV, as in HSE06. The band gap in HSE06 is 0.60 eV, and without phonons nothing is absorbed between the two.", "The transition across r²SCAN+rVV10's least direct gap, at a point near k = (0.08, 0, −0.17), is allowed: its Kane energy 2|p|²/m is 1.43 eV, as a mean over polarisations.", "Some polarisation reaches 1 per μm at 0.79 eV, and at 1.00 eV all of them do, a spread of 0.20 eV. The first polarisation lies nearly perpendicular to the ab plane and the last perpendicular to the bc plane, 79° apart.", "Up to 8 eV, the mean ε₂, smoothed by 0.1 eV, has a peak of 32 at 3.0 eV.", "Light of 589 nm lies above the direct gap, so the index there is the real part of a complex one, which we haven't tested and which can change fast with the wavelength. The mean index doesn't rise from 656 nm to 486, where it is 5.57 and 4.56, so it has no Abbe number.", "Sunlight (AM1.5G) offers 62.2 mA/cm² above the band gap of 0.60 eV, of which a film 500 nm thick on a mirror, with no reflection at its front, absorbs 53.1 by direct transitions. With only the radiative loss of a perfect absorber with that gap, a film's efficiency would be 16.0%.", "Spin–orbit coupling, which is left out, narrows the least direct gap by 0.17 eV, and may move the onsets by as much.", "The onsets share the error of HSE06's gap. In our tests on 27 semiconductors to which it gave under 1 eV, HSE06 missed the measured gap by 0.2 eV on average.", "The remaining notes are on the crystal's structure and ground state.", "Another structure of this formula, one from the Materials Project in space group Cm too but with its atoms arranged differently, lies 16 meV per atom below the crystal.", "In r²SCAN+rVV10, a gap as narrow as this crystal's is often half the real one, or less."]}, "run_times": {"this_property": ["HSE06 single point with band energies (13 atoms, 48 k-points, bands at 8 k-points): 54 s on 32 vCPUs (AMD EPYC).", "r²SCAN+rVV10 single point with independent-particle optics, 2 runs (13 atoms, 108 k-points): 44 s (1 k-point for the optics, 21 empty bands) and 9.4 min (70 empty bands, k·p interpolation between the k-points) on 16 vCPUs (AMD EPYC).", "Together these used 3.2 vCPU-hours."]}}